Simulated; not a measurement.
{"formula": "UMn2Al10", "space_group": "Cmcm", "property": "relaxed structure and formation energy", "method": {"name": "r²SCAN", "program": "dft", "known_error": "On compounds of Pa to Cm in our tests, with or without rVV10, it missed over 50 measured formation enthalpies by 0.07 to 0.08 eV per atom and 147 volumes by 2.2% on average. Its competing phases and elements may have used any of our builds. Put on one zero, their energies agreed within 0.13 meV per atom in nine of ten, but about one magnetic run in fifty ended in another state."}, "notes": ["A learned potential took the relaxation's first steps, and DFT finished it. No distortion of lower symmetry was looked for, except any that an order of spins or orbitals brings, so the crystal may be unstable against one.", "The values with spin–orbit coupling rest on a further run, with no atom moved and the spins started along c. All the others leave it out. With Pa to Cm we haven't tested the coupling's effect on the formation energy against measurement, and it can differ much between functionals and between programs.", "The hull is built from a list of measured and predicted phases of these elements, in the same method. Most of those were relaxed by a learned potential and then loosely by DFT, which in a few left the potential's cell as it was.", "In our tests the cohesive energies of 22 transition metals missed by 0.4 eV per atom on average, and a compound carries its elements' errors in proportion.", "In our tests the cohesive energies of Th to Cm missed by up to 1 eV per atom.", "The states at the Fermi level are averaged over about 0.1 eV.", "A label such as Al1 counts that element's sites, in the structure's order.", "Our list of phases has no other structure of this formula, so none was compared.", "A partly filled 5f shell has several states in r²SCAN, and a calculation can end in one that is up to 0.1 eV per atom above the lowest, with another gap and another ranking of the magnetic orders. In our tests, r²SCAN's volumes for metals with moments on uranium ran from 4% too small to 7% too large.", "The moments on uranium are the spins alone, without the orbital moment, which opposes the spin and is usually as large or larger. The real moments on uranium, and their order, may be quite different, and in many such metals they vanish.", "Uranium has no stable isotope, so this crystal is radioactive.", "DFT can miss strong correlation in the 5f bands of uranium, so the real states at the Fermi level may be quite different.", "r²SCAN can give a metal moments that are too large, or that the real one lacks, and can choose the wrong order."], "caution": "Some of these results are doubtful; see the notes after them.", "values": {"formation_energy_eV_per_atom": -0.243, "energy_above_hull_meV_per_atom": 0, "cohesive_energy_eV_per_atom": 3.92, "band_gap_eV": 0.0, "states_at_fermi_level_per_eV_per_atom": 0.48, "unenhanced_sommerfeld_coefficient_mJ_per_K2_per_mol_of_atoms": 1.14, "density_g_per_cm3": 4.91, "volume_Å3_per_atom": 16.06, "magnetic_order": "antiferromagnetic", "kind_of_order_is_decided_in_this_method": true, "net_moment_μB_per_formula_unit": 0.0, "formation_energy_with_spin_orbit_eV_per_atom": -0.243, "band_gap_with_spin_orbit_eV": 0.0, "states_at_fermi_level_with_spin_orbit_per_eV_per_atom": 0.5, "dimensions_of_bonding": 3, "is_polar": false, "nearest_neighbours_Å": {"Mn–Al": 2.56, "Al–Al": 2.61, "U–Al": 3.13}, "neighbours": {"U": "16 Al at 3.13 to 3.58 Å and 4 Mn at 3.45 Å", "Mn": "10 Al at 2.56 to 2.74 Å and 2 U at 3.45 Å [icosahedron]", "Al1": "2 Mn at 2.57 Å, 8 Al at 2.69 to 2.84 Å and 2 U at 3.30 Å [distorted icosahedron]", "Al2": "2 Mn at 2.59 Å, 8 Al at 2.61 to 2.93 Å and 2 U at 3.18 Å [distorted icosahedron]", "Al3": "8 Al at 2.61 to 3.03 Å, 2 Mn at 2.63 Å and 1 U at 3.18 Å", "Al4": "9 Al at 2.63 to 3.03 Å, 2 Mn at 2.74 Å and 1 U at 3.13 Å", "Al5": "2 Mn at 2.56 Å, 8 Al at 2.63 to 2.81 Å and 2 U at 3.23 and 3.58 Å [distorted icosahedron]"}, "lowest_mixture_of_other_formulas": [{"formula": "Mn3Al10", "space_group": "P6_3/mmc", "share_of_atoms": 0.645, "formation_energy_eV_per_atom": -0.214, "structure_is_from": "the Materials Project"}, {"formula": "UAl3", "space_group": "Pm-3m", "share_of_atoms": 0.298, "formation_energy_eV_per_atom": -0.284, "structure_is_from": "the Materials Project"}, {"formula": "UMn2Al20", "space_group": "Fd-3m", "share_of_atoms": 0.057, "formation_energy_eV_per_atom": -0.15, "structure_is_by_analogy": true}], "energy_above_that_mixture_meV_per_atom": -12}, "structure": {"cell": {"a": 8.977, "b": 10.258, "c": 9.071}, "sites": [["U", "4c", 0, 0.1222, 0.25], ["Mn", "8d", 0.25, 0.25, 0], ["Al", "8e", 0.2273, 0, 0], ["Al", "8f", 0, 0.1579, 0.5986], ["Al", "8f", 0, 0.3763, 0.0482], ["Al", "8g", 0.1518, 0.6281, 0.25], ["Al", "8g", 0.2317, 0.3637, 0.25]], "relaxed_in": "r²SCAN", "before_relaxation": {"source": "a calculated one from the Alexandria database", "space_group": "Cmcm", "cell": {"a": 8.902, "b": 10.231, "c": 8.981}, "sites": [["U", "4c", 0, 0.1272, 0.25], ["Mn", "8d", 0.25, 0.25, 0], ["Al", "8e", 0.2262, 0, 0], ["Al", "8f", 0, 0.1566, 0.5977], ["Al", "8f", 0, 0.3746, 0.0478], ["Al", "8g", 0.1524, 0.63, 0.25], ["Al", "8g", 0.2285, 0.3622, 0.25]]}}, "notes_on_the_results": {"notes": ["The formation energy is relative to α-U, antiferromagnetic δ-Mn (lower in r²SCAN than its usual form) and fcc Al.", "The relaxed crystal is itself among the listed phases, one built by analogy.", "In its magnetic order, a distortion shifts atoms by up to 0.06 Å, which is averaged out in the structure that is given."]}, "run_times": {"relaxation_and_ground_state": ["The learned potential PET-OMat, first guess at the structure, which DFT may not use (26 atoms): 8 s on 4 vCPUs (AMD EPYC).", "r²SCAN single point (26 atoms, 32 k-points, spin-polarised): 18 s on 4 vCPUs (AMD EPYC).", "r²SCAN single point, 23 runs: from 6 s (26 atoms, 96 k-points, light settings) to 79 s (26 atoms, 72 k-points, spin-polarised, light settings) on 16 vCPUs, summing to 11 min.", "r²SCAN relaxation, 3 runs (spin-polarised): from 3.6 min (26 atoms, 108 k-points, 8 steps) to 9.2 min (52 atoms, 54 k-points, 5 steps) on 16 vCPUs, summing to 17 min.", "r²SCAN single point, 4 runs (spin-polarised, light settings): from 15 s (26 atoms, 72 k-points) to 3.5 min (52 atoms, 48 k-points) on 16 vCPUs, summing to 4.8 min.", "r²SCAN single point with band energies (52 atoms, 120 k-points, bands at 63 k-points, spin-polarised): 5.2 min on 16 vCPUs (Intel Xeon).", "r²SCAN single point with density of states (52 atoms, 36 k-points, 288-point k-mesh for the density of states, spin-polarised): 6.7 min on 16 vCPUs (Intel Xeon).", "r²SCAN+SOC single point with density of states (52 atoms, 36 k-points, 288-point k-mesh for the density of states): 2.4 min on 16 vCPUs (AMD EPYC).", "Together these used 13 vCPU-hours."]}}